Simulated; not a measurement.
{"formula": "Mn2Pd3Ga", "space_group": "Cmmm", "property": "electric field gradients and quadrupole couplings", "method": {"name": "r²SCAN", "program": "our DFT code", "known_error": "In our tests on 74 crystals, none a known magnet or with a U, 83 quadrupole couplings lay typically 10% from the measured ones, but small ones can be far off, and in four salts with nearly degenerate d orbitals Fe's Mössbauer splittings were mostly 1.6 to 3 times too large."}, "notes": ["The gradients are for atoms at rest. Vzz is the tensor's principal value of largest size. A coupling is the size of eQVzz/h, for the isotope's tabulated quadrupole moment Q (Stone, IAEA, INDC(NDS)-0833, 2021). A site's number counts its element's sites in the structure's order.", "The gradients are those of the magnetic state, whose order, uneven filling of the orbitals or slight distortion can give a site a gradient or an asymmetry that the structure's symmetry forbids. Where it makes a site's atoms differ, the largest is given. An NQR line leaves out the hyperfine field of that order, which would split it.", "The remaining notes are on the crystal's structure and ground state.", "r²SCAN can give a metal moments that are too large, or that the real one lacks, and can choose the wrong order.", "r²SCAN's large moments on Mn made several metals' volumes over 5% too large in our tests."], "caution": "Some of these results are doubtful; see the notes after them.", "structure": {"cell": {"a": 4.082, "b": 12.313, "c": 7.016}, "sites": [["Mn", "2a", 0, 0, 0], ["Mn", "2d", 0, 0, 0.5], ["Mn", "4i", 0, 0.3337, 0], ["Pd", "4l", 0, 0.5, 0.2533], ["Pd", "8n", 0, 0.1693, 0.2615], ["Ga", "4j", 0, 0.3387, 0.5]], "relaxed_in": "r²SCAN", "starting_structure": "a calculated one from the Alexandria database"}, "values": {"sites": {"Mn1": {"Vzz_1e21_V_per_m2": -1.96, "asymmetry": 0.64, "isotope": "55Mn", "quadrupole_coupling_size_MHz": 15.7, "highest_NQR_line_MHz": 4.4}, "Mn2": {"Vzz_1e21_V_per_m2": -1.49, "asymmetry": 0.42, "isotope": "55Mn", "quadrupole_coupling_size_MHz": 11.9, "highest_NQR_line_MHz": 3.47}, "Mn3": {"Vzz_1e21_V_per_m2": -1.39, "asymmetry": 0.63, "isotope": "55Mn", "quadrupole_coupling_size_MHz": 11.1, "highest_NQR_line_MHz": 3.11}, "Pd1": {"Vzz_1e21_V_per_m2": 2.69, "asymmetry": 0.32, "isotope": "105Pd", "quadrupole_coupling_size_MHz": 43.0, "highest_NQR_line_MHz": 12.7}, "Pd2": {"Vzz_1e21_V_per_m2": 3.65, "asymmetry": 0.25, "isotope": "105Pd", "quadrupole_coupling_size_MHz": 58.3, "highest_NQR_line_MHz": 17.3}, "Ga": {"Vzz_1e21_V_per_m2": -2.36, "asymmetry": 0.46, "Vzz_axis": "along c", "isotope": "69Ga", "quadrupole_coupling_size_MHz": 9.75, "highest_NQR_line_MHz": 5.04}}}, "ground_state": {"method": "r²SCAN", "program": "our DFT code", "energy_above_hull_meV_per_atom": 26, "magnetic_order": "antiferromagnetic"}, "notes_on_the_results": {"notes": ["By Löwdin's projections, Ga's p orbital along the axis of Vzz holds 0.92 electrons, and the two across it 0.80 each on average. These counts move charge from anions to cations, so they compare only between sites with like neighbours, and to about 0.03 electron. In our tests an imbalance of under 0.2 electron followed the gradient poorly.", "The gradient at Pd1 and Pd2 is what is left of large parts that cancel. In our repeats of gradients over 0.3 × 10²¹ V/m² that passed our other checks, our DFT code's and VASP's sizes differed by over a quarter at 3 of 36 sites of Pd and 12 of 55 of Pt.", "At Mn1, Mn2, Mn3, Pd1 and Pd2, a coarser mesh of k-points may change the gradient by up to a quarter, or by 0.04 × 10²¹ V/m² where it is small.", "The remaining notes are on the crystal's structure and ground state.", "The crystal's relaxation moved far from the starting structure."]}, "run_times": {"this_property": ["Our DFT code, r²SCAN single point with electric field gradients, 2 runs (24 atoms, spin-polarised): 67 s (270 k-points) and 2.9 min (560 k-points) on 16 vCPUs (Intel Xeon).", "Our DFT code, r²SCAN single point (24 atoms, 240 k-points, spin-polarised): 1.7 min on 16 vCPUs (Intel Xeon).", "Together these used 90 vCPU-minutes."]}}